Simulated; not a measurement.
{"material": "amorphous Al₀.₅Ga₀.₅O₀.₉₁N₀.₃₉ on monolayer WS₂", "family": "amorphous insulators on monolayer channels", "design": {"channel": "WS2", "host": "Al", "guest": "Ga", "share": 0.5, "nitrogen": 0.3}, "what": "one cell of amorphous Al₀.₅Ga₀.₅O₀.₉₁N₀.₃₉", "formula": "Al28Ga28N22O51", "method": "Quenched from the melt with the learned potential PET-MAD, which also gave the vibrations, and relaxed with its cell in r²SCAN (our DFT code). The gap with vibrations is from one snapshot, so its difference from the gap at rest is noisy. A gap is at Γ. It passes over one filled level for every 20 anions, and up to as many empty ones that are spread over fewer than ten atoms. The optical permittivity is from r²SCAN in VASP.", "check_against_measurements": {"summary": "This method failed its check, against 20 barriers for holes by photoemission on MoS₂ and WS₂ of one or more layers. A change of insulator was 1.31 eV off (root mean square), where 0.5 was allowed and predicting no change gives 1.28. The values were 1.0 eV off, and the worst, one each of TiO₂ and ZnO, 2.5 eV. Three changes of channel on silica were 0.95 eV off, against 0.57. Six conduction edges by internal photoemission were from 0.4 eV too low to 1.4 eV too high. These figures are from before hydrogen was tethered to the anions in the melt. The channel's gap, which the barrier for electrons subtracts, is unchecked, as are the density, the permittivity and the bonds.", "properties": {}}, "caveats": ["By our own rule, a cell is partly crystallised if its cations' strongest Bragg peak is over half a perfect crystal's. Glassy ones have 0.15 to 0.4 of it, and some lie between.", "The hybrid's gaps of these glasses can miss those of real films by about 2 eV either way. Silica's is 9.9 eV against a measured 8.9 (Afanas'ev and Stesmans, 2000)."], "quench_ps": 14.4, "partly_crystallised": false, "density_g_cm3": 4.081, "optical_permittivity_zz": 3.576, "gap_ev": {"r2scan": 2.153, "hse06": 3.076, "dielectric_dependent_pbe0": 4.065, "dielectric_dependent_pbe0_with_vibrations": 3.96}, "cations": {"Al": {"anions_around": 4.179, "median_bond_angstrom": 1.816}, "Ga": {"anions_around": 4.036, "median_bond_angstrom": 1.899}}, "largest_force_left_ev_angstrom": 0.024, "structure_from_learned_potential": {"lattice_angstrom": [[11.609, 0.0, 0.0], [0.0, 11.609, 0.0], [0.0, 0.0, 11.609]], "sites_fractional": [["O", 0.4441, 0.7693, 0.7273], ["O", 0.3484, 0.9813, 0.6709], ["N", 0.4404, 0.3946, 0.0981], ["Ga", 0.3417, 0.2757, 0.141], ["N", 0.4493, 0.1137, 0.4997], ["Ga", 0.9975, 0.4746, 0.1043], ["N", 0.0377, 0.3637, 0.0018], ["N", 0.5347, 0.8681, 0.5466], ["Ga", 0.3716, 0.8404, 0.5916], ["O", 0.8803, 0.5067, 0.5366], ["O", 0.2559, 0.2406, 0.0015], ["N", 0.2053, 0.0248, 0.3689], ["O", 0.0786, 0.53, 0.7909], ["N", 0.0933, 0.0937, 0.1112], ["Ga", 0.2453, 0.2802, 0.8485], ["O", 0.9147, 0.2455, 0.5971], ["O", 0.4789, 0.0675, 0.9587], ["Al", 0.0068, 0.1711, 0.6961], ["O", 0.9077, 0.5944, 0.0396], ["Ga", 0.7504, 0.9647, 0.2386], ["Ga", 0.8153, 0.655, 0.586], ["Al", 0.7841, 0.0531, 0.0242], ["O", 0.5644, 0.5117, 0.6995], ["Ga", 0.7768, 0.0308, 0.697], ["Al", 0.6679, 0.7928, 0.0318], ["Al", 0.021, 0.2997, 0.2913], ["Ga", 0.9899, 0.9418, 0.8472], ["Ga", 0.1881, 0.1122, 0.2338], ["Al", 0.3598, 0.0585, 0.3751], ["O", 0.4649, 0.5796, 0.9153], ["N", 0.9601, 0.8379, 0.151], ["Al", 0.58, 0.5106, 0.847], ["Al", 0.9796, 0.5399, 0.4155], ["Al", 0.2205, 0.606, 0.2185], ["O", 0.2812, 0.5353, 0.6284], ["Ga", 0.2697, 0.6196, 0.4752], ["O", 0.056, 0.4106, 0.3868], ["Ga", 0.5647, 0.7217, 0.4769], ["Ga", 0.5863, 0.0127, 0.4762], ["Al", 0.2216, 0.0472, 0.7218], ["O", 0.063, 0.8254, 0.386], ["N", 0.7395, 0.0333, 0.5362], ["O", 0.5897, 0.7469, 0.3171], ["Ga", 0.8576, 0.1538, 0.4756], ["N", 0.8515, 0.3797, 0.798], ["Al", 0.5107, 0.868, 0.274], ["Ga", 0.7483, 0.3184, 0.9072], ["N", 0.7229, 0.1646, 0.9378], ["Ga", 0.1895, 0.8122, 0.8788], ["Al", 0.797, 0.2298, 0.2245], ["Al", 0.7588, 0.5663, 0.0375], ["O", 0.8157, 0.8573, 0.3378], ["O", 0.6024, 0.3605, 0.8428], ["N", 0.1736, 0.2882, 0.2219], ["Ga", 0.4374, 0.5128, 0.6099], ["Ga", 0.4074, 0.2719, 0.4808], ["Al", 0.2281, 0.5408, 0.7698], ["O", 0.0947, 0.6152, 0.477], ["Al", 0.7148, 0.6436, 0.3044], ["Al", 0.3674, 0.4942, 0.998], ["N", 0.2432, 0.7596, 0.2335], ["O", 0.5049, 0.3475, 0.385], ["O", 0.2673, 0.6711, 0.8306], ["O", 0.7655, 0.2483, 0.3774], ["O", 0.4429, 0.348, 0.6178], ["Ga", 0.0016, 0.3946, 0.8508], ["N", 0.2946, 0.517, 0.3351], ["O", 0.9532, 0.0173, 0.4959], ["O", 0.65, 0.974, 0.7771], ["Ga", 0.5929, 0.3983, 0.1543], ["Al", 0.2247, 0.8542, 0.3557], ["Al", 0.4126, 0.7217, 0.8693], ["Ga", 0.4549, 0.9209, 0.989], ["O", 0.7167, 0.421, 0.0475], ["N", 0.4527, 0.6049, 0.4802], ["O", 0.6875, 0.3518, 0.5782], ["O", 0.6934, 0.934, 0.0818], ["Ga", 0.0925, 0.0811, 0.4633], ["O", 0.3106, 0.1721, 0.7523], ["O", 0.9041, 0.3391, 0.2055], ["Al", 0.0827, 0.7603, 0.5292], ["O", 0.6978, 0.5875, 0.8978], ["Ga", 0.5414, 0.1307, 0.2253], ["O", 0.9156, 0.9941, 0.979], ["O", 0.5522, 0.1772, 0.7205], ["Ga", 0.5836, 0.846, 0.705], ["O", 0.7068, 0.6505, 0.4695], ["O", 0.0819, 0.5509, 0.2072], ["O", 0.7007, 0.6735, 0.1315], ["Ga", 0.8451, 0.9059, 0.4883], ["N", 0.6357, 0.4936, 0.2929], ["Al", 0.7687, 0.6956, 0.8208], ["O", 0.1528, 0.9672, 0.8264], ["N", 0.9224, 0.0471, 0.7469], ["Al", 0.2079, 0.3855, 0.3542], ["N", 0.8397, 0.0848, 0.176], ["O", 0.0925, 0.2681, 0.7862], ["Al", 0.9767, 0.9936, 0.1213], ["Ga", 0.4641, 0.5068, 0.3472], ["O", 0.8841, 0.6335, 0.3226], ["N", 0.0287, 0.7807, 0.8961], ["O", 0.7982, 0.7758, 0.9457], ["O", 0.6442, 0.2444, 0.1866], ["N", 0.3268, 0.8269, 0.9639], ["O", 0.9959, 0.1828, 0.3788], ["O", 0.2922, 0.434, 0.8652], ["O", 0.0975, 0.7575, 0.6787], ["Al", 0.0216, 0.6738, 0.7728], ["Al", 0.5778, 0.336, 0.6904], ["O", 0.5558, 0.7994, 0.9247], ["Al", 0.4249, 0.1179, 0.6604], ["Al", 0.9368, 0.7533, 0.0241], ["O", 0.304, 0.6032, 0.0837], ["Al", 0.1151, 0.244, 0.0663], ["O", 0.4722, 0.8367, 0.1318], ["N", 0.6027, 0.0011, 0.3041], ["N", 0.3833, 0.146, 0.2351], ["Ga", 0.6644, 0.3722, 0.414], ["O", 0.1265, 0.1064, 0.6193], ["O", 0.8796, 0.6376, 0.7397], ["Ga", 0.5944, 0.1109, 0.8638], ["N", 0.2523, 0.7836, 0.5024], ["Ga", 0.8395, 0.3849, 0.6375], ["Al", 0.3308, 0.7611, 0.1093], ["O", 0.2579, 0.2839, 0.4513], ["O", 0.9115, 0.7751, 0.5448], ["Al", 0.95, 0.7781, 0.2929], ["O", 0.3897, 0.9118, 0.35], ["O", 0.7022, 0.7439, 0.6962]]}, "structure_after_r2scan": {"lattice_angstrom": [[11.66, 0.013, -0.106], [0.013, 11.423, -0.037], [-0.106, -0.037, 11.708]], "sites_fractional": [["O", 0.4458, 0.7684, 0.7287], ["O", 0.3482, 0.9809, 0.6697], ["N", 0.4401, 0.3931, 0.0972], ["Ga", 0.3412, 0.2741, 0.1392], ["N", 0.449, 0.1142, 0.5013], ["Ga", 0.9951, 0.4705, 0.1025], ["N", 0.0314, 0.3568, 0.0003], ["N", 0.535, 0.8675, 0.5484], ["Ga", 0.3733, 0.8392, 0.5903], ["O", 0.88, 0.5042, 0.5379], ["O", 0.2537, 0.2386, 0.0016], ["N", 0.2051, 0.0241, 0.3689], ["O", 0.0806, 0.5287, 0.7905], ["N", 0.0963, 0.0863, 0.1094], ["Ga", 0.2448, 0.2782, 0.8497], ["O", 0.9154, 0.2454, 0.5966], ["O", 0.4801, 0.0721, 0.9564], ["Al", 0.0076, 0.1679, 0.6936], ["O", 0.9065, 0.5929, 0.0375], ["Ga", 0.7495, 0.9655, 0.24], ["Ga", 0.8158, 0.655, 0.5881], ["Al", 0.7842, 0.0539, 0.0262], ["O", 0.5658, 0.5151, 0.7001], ["Ga", 0.7756, 0.0316, 0.6981], ["Al", 0.6714, 0.7939, 0.03], ["Al", 0.0208, 0.2988, 0.2885], ["Ga", 0.9902, 0.9452, 0.8507], ["Ga", 0.1899, 0.1093, 0.2327], ["Al", 0.359, 0.0584, 0.3774], ["O", 0.4653, 0.5795, 0.9151], ["N", 0.9565, 0.8355, 0.1529], ["Al", 0.5797, 0.5123, 0.8467], ["Al", 0.9775, 0.5378, 0.4209], ["Al", 0.2223, 0.6074, 0.2142], ["O", 0.2821, 0.536, 0.629], ["Ga", 0.2685, 0.6186, 0.4741], ["O", 0.0574, 0.4126, 0.3819], ["Ga", 0.5647, 0.7206, 0.4766], ["Ga", 0.586, 0.0126, 0.4782], ["Al", 0.2221, 0.0464, 0.7204], ["O", 0.062, 0.8233, 0.3866], ["N", 0.7399, 0.0335, 0.5375], ["O", 0.5875, 0.745, 0.3178], ["Ga", 0.8581, 0.154, 0.4742], ["N", 0.851, 0.3807, 0.7977], ["Al", 0.5093, 0.8689, 0.2763], ["Ga", 0.7504, 0.3195, 0.9065], ["N", 0.7256, 0.164, 0.9354], ["Ga", 0.1904, 0.8147, 0.8785], ["Al", 0.7956, 0.2317, 0.2249], ["Al", 0.7584, 0.5666, 0.0381], ["O", 0.8144, 0.855, 0.338], ["O", 0.6036, 0.3606, 0.8413], ["N", 0.1713, 0.2863, 0.2197], ["Ga", 0.4375, 0.5159, 0.6117], ["Ga", 0.4079, 0.2741, 0.4813], ["Al", 0.2289, 0.5405, 0.7684], ["O", 0.0944, 0.613, 0.4803], ["Al", 0.7143, 0.6436, 0.3064], ["Al", 0.3685, 0.4952, 0.9972], ["N", 0.2427, 0.7632, 0.2314], ["O", 0.5058, 0.3463, 0.3862], ["O", 0.268, 0.6727, 0.8297], ["O", 0.7659, 0.2502, 0.3767], ["O", 0.4432, 0.3491, 0.6185], ["Ga", 0.0021, 0.3926, 0.8497], ["N", 0.295, 0.5184, 0.3324], ["O", 0.9523, 0.0162, 0.4911], ["O", 0.6516, 0.9732, 0.7779], ["Ga", 0.5926, 0.3988, 0.1532], ["Al", 0.2224, 0.8529, 0.3563], ["Al", 0.4128, 0.7244, 0.8704], ["Ga", 0.4558, 0.9247, 0.9921], ["O", 0.7152, 0.4205, 0.0484], ["N", 0.4518, 0.6045, 0.4812], ["O", 0.6864, 0.3513, 0.5778], ["O", 0.6917, 0.9365, 0.0835], ["Ga", 0.0914, 0.08, 0.4608], ["O", 0.3113, 0.1728, 0.7517], ["O", 0.9024, 0.3417, 0.2053], ["Al", 0.0827, 0.7606, 0.5306], ["O", 0.6983, 0.5887, 0.8981], ["Ga", 0.5399, 0.1315, 0.2293], ["O", 0.9145, 0.994, 0.9811], ["O", 0.5531, 0.1767, 0.7194], ["Ga", 0.5841, 0.8447, 0.7046], ["O", 0.7076, 0.6514, 0.4703], ["O", 0.0864, 0.55, 0.1972], ["O", 0.7008, 0.6748, 0.1308], ["Ga", 0.8433, 0.9046, 0.4886], ["N", 0.6334, 0.4938, 0.2931], ["Al", 0.7718, 0.6948, 0.8211], ["O", 0.1528, 0.9712, 0.8264], ["N", 0.9227, 0.0449, 0.7449], ["Al", 0.2077, 0.3861, 0.35], ["N", 0.841, 0.0849, 0.178], ["O", 0.0931, 0.265, 0.7852], ["Al", 0.9757, 0.9916, 0.1234], ["Ga", 0.4639, 0.5074, 0.3474], ["O", 0.8838, 0.6297, 0.3243], ["N", 0.0306, 0.7813, 0.8978], ["O", 0.7997, 0.7775, 0.9455], ["O", 0.643, 0.2431, 0.1863], ["N", 0.3269, 0.8313, 0.9639], ["O", 0.9953, 0.1841, 0.3781], ["O", 0.2924, 0.4337, 0.8659], ["O", 0.0973, 0.7589, 0.6795], ["Al", 0.0233, 0.6748, 0.7732], ["Al", 0.579, 0.3367, 0.6894], ["O", 0.5542, 0.8012, 0.9294], ["Al", 0.4243, 0.119, 0.6603], ["Al", 0.9385, 0.7529, 0.0236], ["O", 0.3067, 0.6061, 0.0825], ["Al", 0.1138, 0.2388, 0.0643], ["O", 0.4665, 0.8447, 0.1354], ["N", 0.604, 0.002, 0.3074], ["N", 0.3822, 0.1444, 0.2359], ["Ga", 0.664, 0.3735, 0.4145], ["O", 0.1259, 0.1033, 0.617], ["O", 0.8817, 0.6368, 0.7409], ["Ga", 0.595, 0.1119, 0.8632], ["N", 0.2507, 0.7842, 0.5027], ["Ga", 0.8378, 0.3836, 0.6389], ["Al", 0.3289, 0.767, 0.1088], ["O", 0.2595, 0.285, 0.4473], ["O", 0.9126, 0.7737, 0.5452], ["Al", 0.9486, 0.7759, 0.2934], ["O", 0.3918, 0.9107, 0.3549], ["O", 0.7056, 0.7447, 0.697]]}, "run_times": ["r²SCAN and HSE06 on the channel in our DFT code, 2 runs (3 to 12 atoms): 22 to 28 s each on 16 vCPUs (AMD EPYC, Intel Xeon).", "melt, quench and vibrations of the glass with PET-MAD, 6 runs (129 atoms): 1,003 to 2,839 s each on 4 vCPUs (AMD EPYC, Intel Xeon).", "r²SCAN relaxation of the glass in our DFT code, 6 runs (129 atoms): 113 to 293 s each on 16 vCPUs (AMD EPYC, Intel Xeon).", "levels of the glass in our DFT code, once with HSE06 and twice with dielectric-dependent PBE0, 6 runs (129 atoms): 234 to 451 s each on 16 vCPUs (AMD EPYC).", "melt and quench of the film with PET-MAD, 16 runs (154 atoms): 1,710 to 3,673 s each on 4 vCPUs (AMD EPYC, Intel Xeon).", "relaxation of the sheet on the film with PET-MAD and D3, 16 runs (190 atoms): 431 to 1,202 s each on 4 vCPUs (AMD EPYC, Intel Xeon).", "r²SCAN+rVV10 relaxation of the stack in our DFT code, 16 runs (190 atoms): 59 to 179 s each on 16 vCPUs (AMD EPYC, Intel Xeon)."]}